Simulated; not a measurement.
{"formula": "CdC2H3PO3·H2O", "space_group": "Pmn2_1", "property": "Raman spectrum", "method": {"name": "harmonic modes at Γ, from force constants by displacements in r²SCAN+rVV10, and Born charges and Raman tensors by perturbation theory in r²SCAN, with Placzek's formula for a powder's areas at 532 nm and 300 K, off resonance", "program": "The DFT code, with our own scripts for the modes, their symmetries and their areas", "known_error": "In our tests on 40 insulators, half of 110 measured Raman lines were met within 1.4%, and nine in ten within 7%; the line of largest area was the one that is measured strongest in 8 of 10 crystals (whose spectra we took from memory), and no efficiency was set against a measured one."}, "notes": ["Strongest means of largest area. Widths aren't calculated, and a narrow line may stand taller.", "Only a few kinds of bond are examined in naming a mode's motion, so it may also stretch others.", "The remaining notes are on the crystal's structure and ground state.", "The gap in r²SCAN+rVV10 is typically 20 to 30% too narrow, by our tests."], "caution": "Some of these results are doubtful; see the notes after them.", "values": {"lines_allowed_by_symmetry": 75, "strongest_line_cm-1": 72, "strongest_line_percent_of_area": 14, "strongest_line_efficiency_1e-9_per_cm_per_sr": 110, "total_efficiency_1e-9_per_cm_per_sr": 770, "lines": [{"frequency_cm-1": 63, "symmetry": "A2", "area_percent_of_strongest": 2, "kinetic_energy_and_motion": "Cd 51%, O 26%"}, {"frequency_cm-1": 72, "symmetry": "B1", "area_percent_of_strongest": 100, "kinetic_energy_and_motion": "C 61%; turns C₂H₃PO₃ groups"}, {"frequency_cm-1": 81, "symmetry": "A2", "area_percent_of_strongest": "<1", "kinetic_energy_and_motion": "O 57%, P 19%, Cd 19%"}, {"frequency_cm-1": 82, "symmetry": "B1", "area_percent_of_strongest": 3, "kinetic_energy_and_motion": "O 62%, Cd 25%"}, {"frequency_cm-1": 86, "symmetry": "A1", "area_percent_of_strongest": 9, "kinetic_energy_and_motion": "Cd 49%, O 24%, C 20%"}, {"frequency_cm-1": 93, "symmetry": "B2", "area_percent_of_strongest": 4, "kinetic_energy_and_motion": "Cd 56%, C 21%, O 17%"}, {"frequency_cm-1": 94, "symmetry": "A2", "area_percent_of_strongest": 53, "kinetic_energy_and_motion": "C 53%, H 24%"}, {"frequency_cm-1": 100, "symmetry": "B2", "area_percent_of_strongest": "<1", "kinetic_energy_and_motion": "O 61%, P 26%; shifts C₂H₃PO₃ groups"}, {"frequency_cm-1": 119, "symmetry": "A1", "area_percent_of_strongest": 12, "kinetic_energy_and_motion": "C 44%, Cd 25%, O 17%"}, {"frequency_cm-1": 143, "symmetry": "A1", "area_percent_of_strongest": 1, "kinetic_energy_and_motion": "O 47%, Cd 40%"}, {"frequency_cm-1": 148, "symmetry": "B2", "area_percent_of_strongest": "<1", "kinetic_energy_and_motion": "C 43%, Cd 31%; turns C₂H₃PO₃ groups"}, {"frequency_cm-1": 155, "symmetry": "B1", "area_percent_of_strongest": 56, "kinetic_energy_and_motion": "C 41%, H 34%, O 23%; bends C₂H₃PO₃ groups"}, {"frequency_cm-1": 165, "symmetry": "A2", "area_percent_of_strongest": 26, "kinetic_energy_and_motion": "O 46%, C 39%"}, {"frequency_cm-1": 172, "symmetry": "A1", "area_percent_of_strongest": 19, "kinetic_energy_and_motion": "O 72%"}, {"frequency_cm-1": 174, "symmetry": "B2", "area_percent_of_strongest": 4, "kinetic_energy_and_motion": "O 77%; shifts H₂O groups"}, {"frequency_cm-1": 205, "symmetry": "A1", "area_percent_of_strongest": 25, "kinetic_energy_and_motion": "O 35%, C 23%, P 22%; shifts C₂H₃PO₃ groups"}, {"frequency_cm-1": 207, "symmetry": "B1", "area_percent_of_strongest": 7, "kinetic_energy_and_motion": "O 82%; shifts H₂O groups"}, {"frequency_cm-1": 208, "symmetry": "A2", "area_percent_of_strongest": "<1", "kinetic_energy_and_motion": "O 89%; shifts H₂O groups"}, {"frequency_cm-1": 220, "symmetry": "A2", "area_percent_of_strongest": 2, "kinetic_energy_and_motion": "O 56%, C 17%, Cd 15%; stretches Cd–O"}, {"frequency_cm-1": 225, "symmetry": "B2", "area_percent_of_strongest": 5, "kinetic_energy_and_motion": "Cd 41%, O 26%, C 16%"}, {"frequency_cm-1": 230, "symmetry": "B1", "area_percent_of_strongest": 12, "kinetic_energy_and_motion": "O 73%; stretches Cd–O"}, {"frequency_cm-1": 304, "symmetry": "B2", "area_percent_of_strongest": "<1", "kinetic_energy_and_motion": "O 72%; bends C₂H₃PO₃ groups"}, {"frequency_cm-1": 311, "symmetry": "A1", "area_percent_of_strongest": 3, "kinetic_energy_and_motion": "O 52%, C 20%; bends C₂H₃PO₃ groups"}, {"frequency_cm-1": 313, "symmetry": "B1", "area_percent_of_strongest": "<1", "kinetic_energy_and_motion": "O 63%, H 24%; bends C₂H₃PO₃ groups"}, {"frequency_cm-1": 322, "symmetry": "A2", "area_percent_of_strongest": 7, "kinetic_energy_and_motion": "O 54%, H 26%; bends C₂H₃PO₃ groups"}, {"frequency_cm-1": 347, "symmetry": "A1", "area_percent_of_strongest": 4, "kinetic_energy_and_motion": "O 80%; shifts H₂O groups"}, {"frequency_cm-1": 359, "symmetry": "B2", "area_percent_of_strongest": "<1", "kinetic_energy_and_motion": "O 62%; shifts H₂O groups"}, {"frequency_cm-1": 403, "symmetry": "A1", "area_percent_of_strongest": 12, "kinetic_energy_and_motion": "O 44%, C 42%; bends C₂H₃PO₃ groups"}, {"frequency_cm-1": 408, "symmetry": "B2", "area_percent_of_strongest": 6, "kinetic_energy_and_motion": "O 49%, C 38%; bends C₂H₃PO₃ groups"}, {"frequency_cm-1": 419, "symmetry": "B1", "area_percent_of_strongest": 29, "kinetic_energy_and_motion": "H 70%, O 28%; turns H₂O groups"}, {"frequency_cm-1": 422, "symmetry": "A2", "area_percent_of_strongest": "<1", "kinetic_energy_and_motion": "H 79%, O 21%; turns H₂O groups"}, {"frequency_cm-1": 460, "symmetry": "A2", "area_percent_of_strongest": "<1", "kinetic_energy_and_motion": "O 58%, H 27%; bends C₂H₃PO₃ groups"}, {"frequency_cm-1": 471, "symmetry": "B1", "area_percent_of_strongest": "<1", "kinetic_energy_and_motion": "O 52%, H 32%, P 16%; bends C₂H₃PO₃ groups"}, {"frequency_cm-1": 501, "symmetry": "B2", "area_percent_of_strongest": "<1", "kinetic_energy_and_motion": "O 63%, C 17%; bends C₂H₃PO₃ groups"}, {"frequency_cm-1": 506, "symmetry": "A1", "area_percent_of_strongest": 2, "kinetic_energy_and_motion": "O 69%, C 15%; bends C₂H₃PO₃ groups"}, {"frequency_cm-1": 576, "symmetry": "A1", "area_percent_of_strongest": "<1", "kinetic_energy_and_motion": "O 58%, P 27%; bends C₂H₃PO₃ groups"}, {"frequency_cm-1": 583, "symmetry": "B2", "area_percent_of_strongest": "<1", "kinetic_energy_and_motion": "O 62%, P 27%; bends C₂H₃PO₃ groups"}, {"frequency_cm-1": 620, "symmetry": "B1", "area_percent_of_strongest": "<1", "kinetic_energy_and_motion": "H 45%, C 37%; bends C₂H₃PO₃ groups"}, {"frequency_cm-1": 630, "symmetry": "A2", "area_percent_of_strongest": "<1", "kinetic_energy_and_motion": "H 46%, C 35%; bends C₂H₃PO₃ groups"}, {"frequency_cm-1": 736, "symmetry": "A1", "area_percent_of_strongest": 7, "kinetic_energy_and_motion": "H 37%, C 30%, P 24%; stretches C–P"}, {"frequency_cm-1": 741, "symmetry": "B2", "area_percent_of_strongest": 1, "kinetic_energy_and_motion": "C 34%, P 27%, H 26%; stretches C–P"}, {"frequency_cm-1": 787, "symmetry": "B2", "area_percent_of_strongest": 2, "kinetic_energy_and_motion": "H 87%; turns H₂O groups"}, {"frequency_cm-1": 799, "symmetry": "A2", "area_percent_of_strongest": 2, "kinetic_energy_and_motion": "H 96%; turns H₂O groups"}, {"frequency_cm-1": 799, "symmetry": "B1", "area_percent_of_strongest": "<1", "kinetic_energy_and_motion": "H 98%; turns H₂O groups"}, {"frequency_cm-1": 810, "symmetry": "A1", "area_percent_of_strongest": 8, "kinetic_energy_and_motion": "H 70%, O 19%; turns H₂O groups"}, {"frequency_cm-1": 960, "symmetry": "B2", "area_percent_of_strongest": 2, "kinetic_energy_and_motion": "O 78%, P 20%; stretches P–O"}, {"frequency_cm-1": 962, "symmetry": "B1", "area_percent_of_strongest": 2, "kinetic_energy_and_motion": "O 57%, P 40%; stretches P–O antisymmetrically"}, {"frequency_cm-1": 976, "symmetry": "A2", "area_percent_of_strongest": 2, "kinetic_energy_and_motion": "O 53%, P 37%; stretches P–O antisymmetrically"}, {"frequency_cm-1": 983, "symmetry": "A1", "area_percent_of_strongest": 16, "kinetic_energy_and_motion": "O 67%, P 27%; stretches P–O"}, {"frequency_cm-1": 990, "symmetry": "B1", "area_percent_of_strongest": 5, "kinetic_energy_and_motion": "H 71%, C 27%; bends C₂H₃PO₃ groups"}, {"frequency_cm-1": 999, "symmetry": "A2", "area_percent_of_strongest": "<1", "kinetic_energy_and_motion": "H 67%, C 25%; bends C₂H₃PO₃ groups"}, {"frequency_cm-1": 1002, "symmetry": "B2", "area_percent_of_strongest": 5, "kinetic_energy_and_motion": "H 80%, C 17%; bends C₂H₃PO₃ groups"}, {"frequency_cm-1": 1002, "symmetry": "A1", "area_percent_of_strongest": 2, "kinetic_energy_and_motion": "H 80%, C 17%; bends C₂H₃PO₃ groups"}, {"frequency_cm-1": 1018, "symmetry": "B1", "area_percent_of_strongest": "<1", "kinetic_energy_and_motion": "H 94%; bends C₂H₃PO₃ groups"}, {"frequency_cm-1": 1019, "symmetry": "A2", "area_percent_of_strongest": "<1", "kinetic_energy_and_motion": "H 94%; bends C₂H₃PO₃ groups"}, {"frequency_cm-1": 1116, "symmetry": "A1", "area_percent_of_strongest": 6, "kinetic_energy_and_motion": "O 62%, P 36%; stretches P–O antisymmetrically"}, {"frequency_cm-1": 1131, "symmetry": "B2", "area_percent_of_strongest": 4, "kinetic_energy_and_motion": "O 61%, P 38%; stretches P–O antisymmetrically"}, {"frequency_cm-1": 1310, "symmetry": "A1", "area_percent_of_strongest": 16, "kinetic_energy_and_motion": "H 71%, C 28%; bends C₂H₃PO₃ groups"}, {"frequency_cm-1": 1313, "symmetry": "B2", "area_percent_of_strongest": "<1", "kinetic_energy_and_motion": "H 71%, C 28%; bends C₂H₃PO₃ groups"}, {"frequency_cm-1": 1415, "symmetry": "B2", "area_percent_of_strongest": 13, "kinetic_energy_and_motion": "H 84%, C 16%; bends C₂H₃PO₃ groups"}, {"frequency_cm-1": 1416, "symmetry": "A1", "area_percent_of_strongest": 21, "kinetic_energy_and_motion": "H 82%, C 17%; bends C₂H₃PO₃ groups"}, {"frequency_cm-1": 1624, "symmetry": "A1", "area_percent_of_strongest": 2, "kinetic_energy_and_motion": "H 91%; bends H₂O groups"}, {"frequency_cm-1": 1624, "symmetry": "B2", "area_percent_of_strongest": "<1", "kinetic_energy_and_motion": "H 71%, C 23%; bends H₂O groups"}, {"frequency_cm-1": 1642, "symmetry": "A1", "area_percent_of_strongest": 44, "kinetic_energy_and_motion": "C 83%, H 17%; stretches C–C"}, {"frequency_cm-1": 1648, "symmetry": "B2", "area_percent_of_strongest": 5, "kinetic_energy_and_motion": "C 63%, H 35%; stretches C–C"}, {"frequency_cm-1": 3136, "symmetry": "A1", "area_percent_of_strongest": 31, "kinetic_energy_and_motion": "H 95%; stretches C–H symmetrically"}, {"frequency_cm-1": 3137, "symmetry": "B2", "area_percent_of_strongest": "<1", "kinetic_energy_and_motion": "H 95%; stretches C–H symmetrically"}, {"frequency_cm-1": 3158, "symmetry": "B2", "area_percent_of_strongest": 10, "kinetic_energy_and_motion": "H 92%; stretches C–H"}, {"frequency_cm-1": 3158, "symmetry": "A1", "area_percent_of_strongest": 36, "kinetic_energy_and_motion": "H 92%; stretches C–H"}, {"frequency_cm-1": 3229, "symmetry": "A1", "area_percent_of_strongest": 15, "kinetic_energy_and_motion": "H 90%; stretches C–H antisymmetrically"}, {"frequency_cm-1": 3230, "symmetry": "B2", "area_percent_of_strongest": 4, "kinetic_energy_and_motion": "H 89%; stretches C–H antisymmetrically"}, {"frequency_cm-1": 3489, "symmetry": "A1", "area_percent_of_strongest": 38, "kinetic_energy_and_motion": "H 96%; stretches O–H symmetrically"}, {"frequency_cm-1": 3495, "symmetry": "B2", "area_percent_of_strongest": 2, "kinetic_energy_and_motion": "H 96%; stretches O–H symmetrically"}, {"frequency_cm-1": 3518, "symmetry": "B1", "area_percent_of_strongest": 12, "kinetic_energy_and_motion": "H 92%; stretches O–H antisymmetrically"}, {"frequency_cm-1": 3519, "symmetry": "A2", "area_percent_of_strongest": "<1", "kinetic_energy_and_motion": "H 92%; stretches O–H antisymmetrically"}], "optical_modes_by_where_symmetry_allows_them": {"Raman": "15A2", "Raman and infrared": "23A1 + 14B1 + 23B2"}, "mean_electronic_permittivity": 2.8}, "structure": {"cell": {"a": 5.8, "b": 8.842, "c": 5.05}, "sites": [["Cd", "2a", 0, 0.039, 0], ["H", "2a", 0, 0.407, 0.2966], ["H", "2a", 0, 0.5965, 0.1406], ["H", "2a", 0, 0.5283, 0.7352], ["H", "4b", 0.1333, 0.2013, 0.5482], ["C", "2a", 0, 0.5289, 0.3195], ["C", "2a", 0, 0.5958, 0.5556], ["P", "2a", 0, 0.7972, 0.5768], ["O", "2a", 0, 0.2094, 0.6662], ["O", "2a", 0, 0.8567, 0.2966], ["O", "4b", 0.2129, 0.8517, 0.7371]], "relaxed_in": "r²SCAN+rVV10", "starting_structure": "a measured one from the Crystallography Open Database"}, "ground_state": {"method": "r²SCAN+rVV10", "program": "dft", "energy_above_hull_meV_per_atom": 140, "magnetic_order": "none"}, "notes_on_the_results": {"notes": ["For the three strongest lines, the sites with at least 15% of the kinetic energy are: C1 (49%) in the B1 line at 72 cm⁻¹; C2 (25%), O3 (22%), H3 (17%), C1 (16%) and H2 (16%) in the B1 line at 155 cm⁻¹; C1 (53%) and H2 (15%) in the A2 line at 94 cm⁻¹. An element's sites are numbered in the structure's order.", "Polar modes are given at their transverse frequencies, with only the Raman area that is scattered within about 15 cm⁻¹ of those. Their longitudinal and oblique waves scatter at other frequencies, up to 3541 cm⁻¹, and are left out of the lines, the total and the shares.", "In its harmonic spectrum, by frozen waves, a mode at Γ or on the zone's boundary is too soft, beside the calculation's noise, to be sure of its frequency or that it's real.", "The remaining notes are on the crystal's structure and ground state.", "The crystal's relaxation moved far from the starting structure.", "Its volume ends 10% smaller and its cell's b ends 10% shorter than in the measured structure from which it began. The calculation leaves out thermal and zero-point expansion."]}, "run_times": {"this_property": ["r²SCAN+rVV10 finite-difference Γ-point phonons with their ground state (26 atoms, 36 k-points): 1.8 min on 16 vCPUs (AMD EPYC).", "r²SCAN DFPT permittivity and Born charges with their ground state (26 atoms, 36 k-points, further k-points of its own for the field's response): 10 s on 16 vCPUs (AMD EPYC).", "r²SCAN DFPT Raman tensors and χ⁽²⁾ with their ground state (26 atoms, 18 k-points, 48-point k-mesh for the density and further k-points of its own for the field's response): 72 s on 16 vCPUs (Intel Xeon).", "Together these used 50 vCPU-minutes."]}}